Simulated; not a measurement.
{"formula": "CrV2Te6", "space_group": "C2/m", "property": "magnetic ground state among collinear orders", "method": {"name": "r²SCAN+rVV10", "program": "dft", "known_error": "On metals of V to Ni other than oxides and halides in our tests, it told rightly whether a magnet has a net moment or is an antiferromagnet in 82 of 96, made strong magnets' net moments 14% too large on average, and gave moments to 13 of 22 that have no magnetic order. Its competing phases and elements may have used any of our builds. Put on one zero, their energies agreed within 0.13 meV per atom in nine of ten, but about one magnetic run in fifty ended in another state."}, "notes": ["The moments are spins alone, and a site's is that within a sphere whose radius is about 0.4 of its atom's shortest bond.", "A label such as Te1 counts that element's sites, in the structure's order.", "The values with spin–orbit coupling rest on a further run, with no atom moved and the spins started along c. All the others leave it out.", "The polarisation is averaged over about 0.1 eV.", "Moments that are too large can reverse the polarisation's sign, as they do in iron.", "In our tests, without rVV10, r²SCAN made most magnetic metals' net moments too large, a few by over half. A weak moment can be several times too large, and even a large one may not be real."], "caution": "Some of these results are doubtful; see the notes after them.", "structure": {"cell": {"a": 17.165, "b": 3.655, "c": 7.945, "beta": 107.15}, "sites": [["V", "4i", 0.3238, 0, 0.6469], ["Cr", "2a", 0, 0, 0], ["Te", "4i", 0.1649, 0, 0.0932], ["Te", "4i", 0.1626, 0, 0.5935], ["Te", "4i", 0.5072, 0, 0.2519]], "relaxed_in": "r²SCAN+rVV10", "starting_structure": "a guess, made by putting other elements into a known structure and scaling its cell"}, "values": {"magnetic_order": "ferromagnetic", "kind_of_order_is_decided_in_this_method": false, "net_moment_μB_per_formula_unit": 5.22, "magnetisation_T": 0.26, "site_moments_μB": {"V": 1.53, "Cr": 2.98, "Te1": -0.16, "Te2": -0.14, "Te3": -0.16}, "spin_polarisation_at_fermi_level_percent": 37, "with_spin_orbit": {"sizes_of_spin_moments_μB": {"Cr": 2.99, "V": 1.56, "Te": 0.15}, "net_spin_moment_μB_per_formula_unit": 5.37}, "without_it_on_the_same_k_points": {"sizes_of_spin_moments_μB": {"Cr": 2.98, "V": 1.54, "Te": 0.15}, "net_spin_moment_μB_per_formula_unit": 5.28}, "list_of_orders": [{"order": "parallel spins", "energy_meV_per_magnetic_atom": 0}, {"order": "spins opposed in none of the V–V pairs at 3.42 Å, none of the Cr–V pairs at 3.91 Å and all at 6.93 Å", "energy_meV_per_magnetic_atom": 2.1}, {"order": "spins opposed in none of the V–V pairs at 3.42 Å, all of the Cr–V pairs at 3.91 Å and none at 6.93 Å", "energy_meV_per_magnetic_atom": 41}, {"order": "Cr opposed to V (spins opposed in none of the V–V pairs at 3.42 Å, all of the Cr–V pairs at 3.91 Å and all at 6.93 Å)", "energy_meV_per_magnetic_atom": 41}, {"order": "spins opposed in all of the V–V pairs at 3.42 Å, none of the Cr–V pairs at 3.91 Å and 1/3 at 6.93 Å", "energy_meV_per_magnetic_atom": 62}]}, "ground_state": {"method": "r²SCAN+rVV10", "program": "dft", "energy_above_hull_meV_per_atom": 79}, "notes_on_the_results": {"notes": ["By their coarse meshes of k-points, the list's energies can be several meV off.", "The crystal's relaxation moved far from the starting structure.", "Another structure of this formula, one from OQMD in space group C2/m too but with its atoms arranged differently, lies 12 meV per atom below the crystal.", "The magnetic order is undecided, since the lowest states are too close to rank with confidence. One of them has opposed spins and no net moment, and the values are for another.", "This is the lowest state found from 15 collinear starts. The list's distances and energies, per V or Cr atom, are from rougher runs with fewer k-points, on the structure relaxed from parallel spins. With the two compared states relaxed and with the full k-points, the best other state lies 1.5 meV per V or Cr atom higher. The list leaves out further states, from +44 up."]}}